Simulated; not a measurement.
{"formula": "SmFeO3", "space_group": "Pnma", "property": "band gap and magnetic moments under pressure", "method": {"name": "r²SCAN+U (U = 2.5 eV on Fe), from cells of slightly less and more volume with the shape and atoms relaxed, at 0 K", "program": "our DFT code", "known_error": "In our tests of r²SCAN on nine mostly stiff crystals without moments, the gap's dE/d ln V was on average 1.0 eV from the measured one and its dE/dP 7 meV per GPa, though a soft crystal's error per GPa can be many times that, and those tests say nothing of a magnet's slopes; none of those tests used our PAW files with 4f in the core."}, "notes": ["The remaining notes are on the crystal's structure and ground state.", "Sm is calculated as trivalent, with its 4f electrons held in the core, so their moment and levels are left out. Its PAW file is pslibrary's, regenerated with an added f projector that was set by agreement with VASP.", "Sm's empty 4f level may really lie below the conduction band, and narrow the gap.", "In our tests on oxides, the gap in r²SCAN with a U missed measured ones by 0.5 eV on average, and was about as often too wide as too narrow.", "r²SCAN+U can choose the wrong magnetic order, or give one to a crystal that really has none."], "caution": "Some of these results are doubtful; see the notes after them.", "structure": {"cell": {"a": 5.626, "b": 7.716, "c": 5.384}, "sites": [["Sm", "4c", 0.061, 0.25, 0.5157], ["Fe", "4a", 0, 0, 0], ["O", "4c", 0.4697, 0.25, 0.4024], ["O", "8d", 0.2012, 0.5512, 0.3]], "relaxed_in": "r²SCAN+U (U = 2.5 eV on Fe)", "starting_structure": "a measured one from the Crystallography Open Database"}, "values": {"gap_slope_with_pressure_meV_per_GPa": null, "gap_slope_with_log_volume_eV": null, "least_direct_gap_slope_with_log_volume_eV": null, "log_moment_slope_with_log_volume": 0.12, "hydrostatic_bulk_modulus_GPa": 190}, "measured": ["The measured bulk modulus is 183 GPa, by x-ray diffraction under pressure, on a powder (Vilarinho et al., arXiv:1901.06119, 2019).", "A bulk modulus that is fitted to volumes under pressure depends on how fast the fit lets it rise with pressure, and can be off by several per cent. At room temperature it also tends to lie below its value at 0 K.", "Measured: bulk modulus 183 GPa (orthorhombic perovskite, powder, synchrotron XRD in diamond anvil cell)."], "ground_state": {"method": "r²SCAN+U", "program": "our DFT code", "energy_above_hull_meV_per_atom": 0, "band_gap_eV": 2.67, "magnetic_order_without_4f_moments": "antiferromagnetic"}, "notes_on_the_results": {"notes": ["With 2% less and more volume (steps of 0.02 in ln V), and the shape and atoms relaxed, in the same magnetic order, the pressure changes by +3.98 and −3.64 GPa, which is a bulk modulus of 190 GPa. Each 1% of volume changes a by 0.35%, b by 0.34% and c by 0.31%.", "The r²SCAN+U gap changes by −8 meV when squeezed and by −1 meV when stretched. Those make no single slope. The squeezed side alone gives a dE/d ln V of 0.38 eV and the stretched side −0.03, and neither counts as a result.", "The least direct gap changes by −8 meV when squeezed and by −1 meV when stretched. Those make no single slope. The squeezed side alone gives a dE/d ln V of 0.38 eV and the stretched side −0.03, and neither counts as a result.", "The integral of the spin density's size, which is 0.89 μB per atom, changes by −0.24% when squeezed and by +0.23% when stretched, so d ln m/d ln V is 0.12.", "The remaining notes are on the crystal's structure and ground state.", "Learned potentials relaxed some other structures of this formula and put them higher, and DFT didn't calculate them, so one may still be lower."]}, "run_times": {"this_property": ["Our DFT code, r²SCAN+U relaxation in a fixed cell, 8 runs (20 atoms, 180 k-points, spin-polarised): from 23 s (2 steps) to 44 s (4 steps) on 16 vCPUs (AMD EPYC), summing to 4.5 min.", "Our DFT code, r²SCAN+U single point with band energies, 3 runs (20 atoms, 180 k-points, spin-polarised): from 24 s (bands at 76 k-points) to 30 s (bands at 80 k-points) on 16 vCPUs (AMD EPYC), summing to 81 s.", "Together these used 93 vCPU-minutes."]}}